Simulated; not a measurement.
{"formula": "YSeF", "space_group": "P2_1/m", "property": "Seebeck coefficient against doping and temperature", "of": {"carriers": "electrons"}, "method": {"name": "Boltzmann equation at a constant relaxation time, on HSE06's bands with spin–orbit coupling, as our own script fitted them to its levels and r²SCAN's", "program": "The DFT code and BoltzTraP2 26.3.1", "known_error": "In our only tests with gaps over 1 eV in r²SCAN, on three oxides and TiCoSb, whose gaps reach 2.2 eV, it fell short of all 14 measured coefficients, typically by a third. Our checks add no k-points between the lines that a note describes, so a value can occasionally be off by several times what they show, above all where many bands cross near an edge, as in a supercell."}, "notes": ["Each mass is that of one parabolic band with as many electrons and the same conductivity or Seebeck coefficient.", "While one sign of carrier conducts, the coefficient depends on how the relaxation time changes with energy, and not on its length. The second set of values has scattering in proportion to the density of states, which in doped crystals missed measurements by more, nearly always falling short, and sometimes had the wrong sign.", "The highest power factor is sought among the dopings of 10¹⁷ to 10²¹ per cm³ that give the coefficient the carriers' own sign, and leave the Fermi level within 0.5 eV of the gap.", "Doping only moves the Fermi level in the static crystal's bands, which is crude at 10²¹ per cm³. Phonon drag and polarons are left out, and whether the crystal can be so doped or so heated isn't calculated.", "The remaining notes are on the crystal's structure and ground state.", "The gap in r²SCAN is typically 20 to 30% too narrow, by our tests."], "caution": "Some of these results are doubtful; see the notes after them.", "values": {"net_doping_per_cm3": [1e+18, 1e+19, 1e+20, 1e+21], "seebeck_coefficient_microvolt_per_K": {"300 K": [-577, -379, -192, -51], "600 K": [-663, -465, -270, -90], "900 K": [-703, -505, -308, -117]}, "seebeck_coefficient_with_scattering_by_density_of_states_microvolt_per_K": {"300 K": [-528, -330, -140, -45], "600 K": [-618, -420, -228, -75], "900 K": [-670, -472, -276, -100]}, "seebeck_coefficient_by_axis_microvolt_per_K": {"best conducting": {"300 K": [-570, -372, -183, -44], "600 K": [-652, -454, -259, -86], "900 K": [-697, -498, -302, -116]}, "second": {"300 K": [-620, -424, -246, -72], "600 K": [-710, -512, -314, -103], "900 K": [-729, -531, -331, -118]}, "third": {"300 K": [-582, -384, -192, null], "600 K": [-627, -429, -229, null], "900 K": [null, null, null, null]}}, "conductivity_over_relaxation_time_1e18_per_ohm_m_s": {"300 K": [0.03, 0.29, 2.8, 22], "600 K": [0.025, 0.25, 2.5, 21], "900 K": [0.022, 0.22, 2.2, 19]}, "conductivity_over_relaxation_time_by_axis_1e18_per_ohm_m_s": {"best conducting": {"300 K": [0.076, 0.76, 7.2, 47], "600 K": [0.06, 0.6, 5.8, 44], "900 K": [0.051, 0.51, 4.9, 41]}, "second": {"300 K": [0.011, 0.11, 1.2, 18], "600 K": [0.014, 0.14, 1.5, 17], "900 K": [0.015, 0.15, 1.5, 15]}, "third": {"300 K": [0.0018, 0.018, 0.18, null], "600 K": [0.0014, 0.014, 0.13, null], "900 K": [null, null, null, null]}}, "fermi_level_above_the_conduction_band_bottom_eV": {"300 K": [-0.11, -0.05, 0.02, 0.16], "600 K": [-0.28, -0.16, -0.03, 0.15], "900 K": [-0.47, -0.29, -0.11, 0.13]}, "conductivity_mass_in_electron_masses": {"300 K": [0.95, 0.96, 0.99, 1.3], "600 K": [1.1, 1.1, 1.1, 1.4], "900 K": [1.3, 1.3, 1.3, 1.5]}, "seebeck_mass_in_electron_masses": {"300 K": [1.9, 1.9, 1.9, 1.7], "600 K": [1.9, 1.9, 1.8, 1.6], "900 K": [1.7, 1.7, 1.7, 1.4]}, "highest_power_factor_over_relaxation_time_1e10_W_per_m_K2_s": {"300 K": 11, "600 K": 23, "900 K": 31}, "doping_at_that_power_factor_per_cm3": {"300 K": 2e+20, "600 K": 4e+20, "900 K": 5e+20}, "seebeck_coefficient_at_that_power_factor_microvolt_per_K": {"300 K": -137, "600 K": -168, "900 K": -179}, "gap_of_these_bands_eV": 2.99}, "structure": {"cell": {"a": 9.982, "b": 4.086, "c": 13.033, "beta": 104.73}, "sites": [["Y", "2e", 0.0389, 0.25, 0.3799], ["Y", "2e", 0.377, 0.25, 0.8864], ["Y", "2e", 0.5443, 0.25, 0.3726], ["Y", "2e", 0.8831, 0.25, 0.8609], ["Se", "2e", 0.1602, 0.25, 0.9885], ["Se", "2e", 0.3289, 0.25, 0.4819], ["Se", "2e", 0.5868, 0.25, 0.7708], ["Se", "2e", 0.7579, 0.25, 0.2642], ["F", "2e", 0.0859, 0.25, 0.2062], ["F", "2e", 0.5503, 0.25, 0.0444], ["F", "2e", 0.9128, 0.25, 0.6935], ["F", "2e", 1.0189, 0.25, 0.5501]], "relaxed_in": "r²SCAN", "starting_structure": "a calculated one from the Materials Project"}, "ground_state": {"method": "r²SCAN", "program": "dft", "energy_above_hull_meV_per_atom": 12, "magnetic_order": "none"}, "notes_on_the_results": {"notes": ["The bands are r²SCAN's, corrected by a fit to HSE06's own levels at 35 k-points. Near the edges the fit misses a point that is left out of it by about 1 meV, on average.", "The bands have a gap of 2.99 eV, against a gap of 2.51 eV in r²SCAN with spin–orbit coupling.", "The sums count the calculated bands' states within 1.2 eV of the band edges, with BoltzTraP2's limit on the Fermi function's argument (fd._FD_XMAX) set to 60. For the second set, our script finds the mean squared velocity at each energy in bins of 0.005 meV, on up to eight randomly shifted k-meshes.", "BoltzTraP2 interpolated the bands from 1,582 k-points that symmetry leaves distinct, and misses further points near the edges by about 1 meV. The crystal's lattice planes lie up to 12.6 Å apart, so each k-point near a band edge was put on a line of 16 across the zone, at right angles to those planes. As a check, the sums were repeated with lines of half as many, and with a Fourier series that is smoother from one line to the next, each time with other random shifts. That changes the given tables of Seebeck coefficients and conductivities by 4% or less, with a coefficient's size taken as at least 86 μV/K and at most 500. The values along an axis are null wherever it conducts under 2% as well as the best, since the fit's errors of a few meV can exceed the bands' own dispersion along it.", "The values without an axis are for grains of all orientations side by side. In so low a symmetry the axes are the conductivity's principal ones, which are found anew at each doping and temperature. It can conduct under 5% as well along the third as it does at best, so the coefficient there is of little use."]}, "run_times": {"this_property": ["r²SCAN+SOC single point with band energies, 8 runs (24 atoms, 18 k-points): from 23 s (bands at 5 k-points) to 79 s (bands at 46 k-points) on 16 vCPUs (AMD EPYC), summing to 8.0 min.", "Gaussian-process model of a hybrid's correction to the bands, 3 runs: 1 to 2 s each on 4 vCPUs (AMD EPYC), summing to 5 s.", "HSE06+SOC single point with band energies, 5 runs (24 atoms, 8 k-points, bands at 6 k-points, light settings): 2.1 to 2.5 min each on 32 vCPUs (AMD EPYC), summing to 11 min.", "r²SCAN+SOC single point with band energies, 24 runs (24 atoms, 18 k-points): from 58 s (bands at 54 k-points) to 9.6 min (bands at 55 k-points) on 16 vCPUs (Intel Xeon), summing to 73 min.", "BoltzTraP2, band interpolation and Boltzmann transport, 3 runs (24 atoms, 16 bands): from 17 s (798 irreducible k-points) to 36 s (1,582 irreducible k-points) on 4 vCPUs (AMD EPYC), summing to 82 s.", "Together these used 28 vCPU-hours."]}}